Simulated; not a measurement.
{"formula": "Sc6AsTe3S2", "space_group": "C2/m", "property": "Bader charges", "method": {"name": "r²SCAN, with Bader's analysis of the density", "program": "our DFT code", "known_error": "In our tests on over 100 crystals, our DFT code's and VASP's mean charges of an element differed by 0.01 e in the median, and by about 0.3 e at most, in perchlorates, where our DFT code's match a calculation with all the electrons."}, "notes": ["A Bader charge is not an oxidation state: in a salt it's usually smaller, and in an alloy it also counts how the atoms share the space.", "Our own script averages the atoms' charges, and gives any maximum of the density on a bond between two like atoms of a non-metal or metalloid to those atoms.", "Electrons between the atoms, as in an electride, count as an atom's unless the density has a maximum there.", "The values leave out spin–orbit coupling."], "values": {"mean_charges_e": {"Sc": 1.57, "As": -1.96, "Te": -1.33, "S": -1.75}, "mean_basin_volumes_Å3": {"Sc": 11.7, "As": 30.4, "Te": 36.2, "S": 26.4}}, "structure": {"cell": {"a": 6.771, "b": 11.725, "c": 6.978, "beta": 108.85}, "sites": [["Sc", "4i", 0.2727, 0, 0.7974], ["Sc", "8j", 0.238, 0.1698, 0.2041], ["As", "2a", 0, 0, 0], ["Te", "2d", 0, 0.5, 0.5], ["Te", "4h", 0, 0.1649, 0.5], ["S", "4g", 0, 0.3331, 0]], "relaxed_in": "r²SCAN", "starting_structure": "a calculated one from the Alexandria database"}, "ground_state": {"method": "r²SCAN", "program": "our DFT code", "energy_above_hull_meV_per_atom": 51, "magnetic_order": "none"}, "run_times": {"this_property": ["Our DFT code, r²SCAN single point with Bader charges (12 atoms, 360 k-points): 24 s on 16 vCPUs (AMD EPYC)."]}}